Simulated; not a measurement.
{"formula": "Ba2LaAlTe5", "space_group": "Cmc2_1", "property": "lattice thermal conductivity", "of": {"temperature_K": 600}, "method": {"name": "the phonons' Boltzmann equation with three-phonon, four-phonon and isotope scattering, and wave-like tunnelling between branches, on forces from r²SCAN+rVV10", "program": "The DFT code, phono3py 4.13 and FourPhonon 1.3, with our own scripts for the force constants", "known_error": "In our tests near 300 K, some in PBEsol, crystals that were too anharmonic for this method or had imaginary modes came out at 0.3 to 4 times the measured value."}, "notes": ["The crystal is taken as perfectly ordered, and any mixing of its elements on one kind of site, as in a solid solution, would usually lower the conductivity, and greatly if their masses differ widely.", "An element's sites are numbered in the order in which the structure lists them.", "Wavevectors q are in the reciprocal axes of the conventional cell.", "The values leave out spin–orbit coupling.", "The remaining notes are on the crystal's structure and ground state.", "The gap in r²SCAN+rVV10 is typically 20 to 30% too narrow, by our tests.", "With spin–orbit coupling a gap in r²SCAN+rVV10 is usually too narrow, so it needn't be nearer the real one than the gap without."], "caution": "Some of these results are doubtful; see the notes after them.", "structure": {"cell": {"a": 4.556, "b": 20.293, "c": 14.33}, "sites": [["Ba", "4a", 0, 0.1202, 0], ["Ba", "4a", 0, 0.1218, 0.3522], ["La", "4a", 0, 0.2001, 0.6579], ["Al", "4a", 0, 0.442, 0.268], ["Te", "4a", 0, 0.0348, 0.6665], ["Te", "4a", 0, 0.299, 0.0056], ["Te", "4a", 0, 0.3159, 0.3202], ["Te", "4a", 0, 0.3533, 0.6757], ["Te", "4a", 0, 0.4977, 0.9256]], "relaxed_in": "r²SCAN+rVV10", "starting_structure": "a calculated one from the Alexandria database"}, "values": {"conductivity_W_per_m_K": null}, "ground_state": {"method": "r²SCAN+rVV10", "program": "dft", "energy_above_hull_meV_per_atom": 14, "magnetic_order": "none"}, "notes_on_the_results": {"notes": ["The conductivity isn't settled, since in displacements as large as thermal motion's at 600 K the cubic forces are 30.3% of the harmonic ones, and we trust force constants of the lattice at rest only up to 30%. Its phonons' widths are on average 3.6% of their frequencies. The fitted force constants give no imaginary phonon.", "The solution itself came to 0.63 W/(m K), as a mean over directions. That and the figures below may be far off, and count as no values. In our tests, crystals that were too anharmonic mostly came out at 0.4 to 0.9 times their measured conductivities, but CuI at 4 times. The force constants were fitted to the forces in 78 randomly displaced supercells, with Born charges found by perturbation theory with r²SCAN.", "By direction, the solution came to 1.09 W/(m K) along a, 0.34 along b and 0.47 along c.", "The heat capacity is 1.12 MJ/(m³ K). In displacements as large as classical thermal motion's, the cubic forces are 30% of the harmonic ones. The strongest bonds set that figure, which says little of a loosely held atom. Over all the modes, most of which carry little heat, the phonons' widths are on average 3.6% of their frequencies, and would be 2.4% without four-phonon scattering. Four-phonon collisions make 20% of the scattering of those that carry the heat.", "Half of the heat is carried by phonons below 30 cm⁻¹, and nine tenths below 89, in a spectrum that reaches 344 and whose widest gap runs from 155 to 214. Half is carried by free paths of over 8.5 nm, in modes that hold 1.5% of the heat capacity. Half is carried by phonons that are faster than 1.4 km/s, and half by those that live longer than 5.5 ps. These medians follow whichever modes still carry the heat, so more scattering can raise them. Those figures are of the mean over directions. In the worst one, half of the heat is carried by modes that hold 0.19% of the heat capacity, and the carriers' velocities have a median component that way of 1.0 km/s, and their lifetimes a median of 12 ps. In the best, those are 1.7%, 1.2 km/s and 4.3 ps.", "By frequency, in steps of 20 cm⁻¹ from zero, the shares of the heat are 30, 33, 16, 8, 4, 2, 1 and 1%, with 4% above 160. By branch, counted from the lowest at each wavevector, the first 6 carry 21, 17, 14, 8, 3 and 2%, and the other 48 together 35%.", "These are the 8 modes with the largest shares of the heat on this mesh of 390 wavevectors, each with its number of equivalent wavevectors, its frequency, speed and lifetime, and their joint share: branch 1 at q = (1/13, 0, 1/5), ×4, 12 cm⁻¹, 1.8 km/s, 41 ps, 2.8%; branch 3 at q = (0, 0, 1/5), ×2, 13 cm⁻¹, 2.7 km/s, 30 ps, 2.4%; branch 2 at q = (0, 1/3, 0), ×2, 10 cm⁻¹, 1.8 km/s, 47 ps, 2.0%; branch 1 at q = (1/13, 1/3, 1/5), ×8, 14 cm⁻¹, 1.6 km/s, 19 ps, 1.9%; branch 1 at q = (1/13, 0, 0), ×2, 10 cm⁻¹, 1.9 km/s, 40 ps, 1.9%; branch 3 at q = (1/13, 0, 0), ×2, 20 cm⁻¹, 3.3 km/s, 12 ps, 1.8%; branch 3 at q = (0, 1/3, 1/5), ×4, 20 cm⁻¹, 2.5 km/s, 12 ps, 1.6%; branch 2 at q = (1/13, 0, 1/5), ×4, 12 cm⁻¹, 1.7 km/s, 27 ps, 1.6%. The modes nearest Γ also stand for the longer waves that the mesh misses, so their shares, and those of the lowest frequencies, depend on the mesh. The four-phonon rates are sampled at random, so the lifetime and share of a mode that is scattered mostly that way can be far off.", "It would be 24% higher without four-phonon scattering, the same with one isotope of each element, and 2% lower by relaxation times, which treat every collision as resisting the flow. Tunnelling between modes gives 22% of it, or 0.14 W/(m K), which is left out of the shares of the heat above. Our own correction for the longest sound waves, which phono3py's mesh samples poorly, gives 9% of the conductivity. In grains of 100 nm, whose walls scatter every phonon, it is 0.56 W/(m K), or 89% as much. That includes 0.14 W/(m K) of tunnelling, which was calculated again with the walls' scattering added to the modes' widths. Of the heat in those grains, tunnelling aside, half is carried below 35 cm⁻¹ and nine tenths below 97, and the lowest three branches carry 45%. With tunnelling, the conductivity within such a grain is 0.98 W/(m K) along a, 0.28 along b and 0.41 along c. Tunnelling isn't calculated again for the mean values without four-phonon scattering and with one isotope of each element, but is held at 0.14 W/(m K).", "By the fitted force constants, the lowest optical mode at Γ is 22 cm⁻¹, with 63% of its kinetic energy on Te (27% on Te1 and 13% on Te5), 22% on Ba (14% on Ba2) and 13% on La; and the lowest mode of the waves that double the cell, at q = (0, 0, 1/2), is 16 cm⁻¹, moving the atoms mostly along b, with 60% of its kinetic energy on Te (14% on Te1 and 13% on Te4), 25% on Ba (13% on Ba2 and 11% on Ba1) and 14% on La. Under 40 cm⁻¹ the fit can be off by tens of cm⁻¹, and can hide a weak instability. A mode can be low because its atoms are heavy, so these shares needn't show which atom is held most loosely.", "A separate calculation of its harmonic spectrum, by frozen waves, found no imaginary mode at its own wavevectors."]}, "run_times": {"this_property": ["Drawing of randomly displaced supercells: 1 s on 4 vCPUs (AMD EPYC).", "r²SCAN+rVV10 single point, 82 runs: from 16 s (54 atoms, 4 k-points) to 2.5 min (90 atoms, 8 k-points) on 16 vCPUs, summing to 61 min.", "r²SCAN DFPT permittivity and Born charges with their ground state (18 atoms, 40 k-points, further k-points of its own for the field's response): 4.2 min on 16 vCPUs (Intel Xeon).", "phono3py and FourPhonon, phonon Boltzmann transport with three-phonon scattering and randomly sampled four-phonon processes, after a fit of force constants to given forces (18 atoms, 390 three-phonon q-points): 3.7 min on 16 vCPUs (AMD EPYC).", "Together these used 18 vCPU-hours."]}}